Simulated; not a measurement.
{"formula": "MnWO4", "space_group": "P2/c", "property": "the elastic constants, and the bulk, shear and Young's moduli", "method": {"name": "small strains, starting from the crystal as relaxed in optB86b-vdW", "program": "VASP 6.6.1", "run_in": "optB86b-vdW", "as_run": ["VASP strained the relaxed crystal, in optB86b-vdW."], "in_general": "The cell is strained slightly along each independent direction, its atoms are relaxed, and the elastic constants are read from the stresses, in the ground state's own method and magnetic order. The moduli are Hill's means for a dense polycrystal at 0 K. They say how a perfect crystal gives at first, and nothing of when it yields or breaks. Our DFT code, VASP or ABINIT gives the forces and stresses, and our own scripts fit the constants to them. Outside our DFT code they also relax the atoms, and they correct VASP's stress for its cutoff."}, "notes": ["VASP strained the relaxed crystal, in optB86b-vdW."], "structure": {"cell": {"a": 4.739, "b": 5.737, "c": 4.995, "beta": 91.06}, "sites": [["Mn", "2e", 0, 0.1763, 0.25], ["W", "2f", 0.5, 0.678, 0.25], ["O", "4g", 0.2428, 0.124, 0.5995], ["O", "4g", 0.2834, 0.3939, 0.0622]], "relaxed_in": "optB86b-vdW", "starting_structure": "a measured one from the Crystallography Open Database"}, "values": {"bulk_modulus_in_GPa": 132, "shear_modulus_in_GPa": 59, "Young's_modulus_in_GPa": 153}, "notes_on_the_results": {"notes": ["Elastic constants in GPa (atoms relaxed under strains of about 1%, x along a and y in the plane of a and b): C₁₁ = 189, C₁₂ = 87.7, C₁₃ = 101, C₂₂ = 183, C₂₃ = 94.4, C₃₃ = 268, C₄₄ = 68.1, C₅₅ = 71.7, C₆₆ = 43.9, C₁₅ = 8.6, C₂₅ = −4.3, C₃₅ = 15.2, C₄₆ = −8.9.", "A polycrystal, by Hill's mean: bulk modulus 132 GPa, shear modulus 58.5 GPa, Young's modulus 153 GPa, Poisson's ratio 0.31."]}, "run_times": {"this_calculation": ["The learned potential PET-OMat, finite-difference Hessian to precondition DFT's relaxation, 9 runs (24 atoms): 9 to 11 s each on 4 vCPUs (AMD EPYC), summing to 91 s.", "VASP, optB86b-vdW relaxation in a fixed cell for the elastic constants, 9 runs (24 atoms, 72 k-points, spin-polarised): from 7.9 min (2 steps) to 31 min (5 steps) on 32 vCPUs, summing to 2.9 h.", "Together these used 93 vCPU-hours."]}}